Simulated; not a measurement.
{"formula": "Sc3Zr2Al", "space_group": "Cmmm", "property": "electric field gradients and quadrupole couplings", "method": {"name": "r²SCAN", "program": "dft", "known_error": "In our tests on 74 crystals, none a known magnet or with a U, 83 quadrupole couplings lay typically 10% from the measured ones, but small ones can be far off, and in four salts with nearly degenerate d orbitals Fe's Mössbauer splittings were mostly 1.6 to 3 times too large."}, "notes": ["The gradients are for atoms at rest. Vzz is the tensor's principal value of largest size. A coupling is the size of eQVzz/h, for the isotope's tabulated quadrupole moment Q (Stone, IAEA, INDC(NDS)-0833, 2021). A site's number counts its element's sites in the structure's order.", "The gradients are those of the magnetic state, whose order, uneven filling of the orbitals or slight distortion can give a site a gradient or an asymmetry that the structure's symmetry forbids. Where it makes a site's atoms differ, the largest is given. An NQR line leaves out the hyperfine field of that order, which would split it."], "caution": "Some of these results are doubtful; see the notes after them.", "values": {"sites": {"Sc1": {"Vzz_1e21_V_per_m2": 1.0, "asymmetry": 0.15, "isotope": "45Sc", "quadrupole_coupling_size_MHz": 5.32, "highest_NQR_line_MHz": 1.14}, "Sc2": {"Vzz_1e21_V_per_m2": -1.92, "asymmetry": 0.75, "isotope": "45Sc", "quadrupole_coupling_size_MHz": 10.2, "highest_NQR_line_MHz": 2.06}, "Zr": {"Vzz_1e21_V_per_m2": 2.27, "asymmetry": 0.45, "isotope": "91Zr", "quadrupole_coupling_size_MHz": 9.67, "highest_NQR_line_MHz": 2.8}, "Al": {"Vzz_1e21_V_per_m2": -0.63, "asymmetry": 0.89, "Vzz_axis": "along a", "isotope": "27Al", "quadrupole_coupling_size_MHz": 2.25, "highest_NQR_line_MHz": 0.605}}}, "structure": {"cell": {"a": 4.392, "b": 13.407, "c": 4.558}, "sites": [["Sc", "2a", 0, 0, 0], ["Sc", "4i", 0, 0.3314, 0], ["Zr", "4j", 0, 0.1641, 0.5], ["Al", "2c", 0.5, 0, 0.5]], "relaxed_in": "r²SCAN", "starting_structure": "a calculated one from the Alexandria database"}, "ground_state": {"method": "r²SCAN", "program": "dft", "energy_above_hull_meV_per_atom": 53, "magnetic_order": "ferromagnetic"}, "notes_on_the_results": {"notes": ["By Löwdin's projections, Al's p orbital along the axis of Vzz holds 0.95 electrons, and the two across it 0.94 each on average. These counts move charge from anions to cations, so they compare only between sites with like neighbours, and to about 0.03 electron. In our tests an imbalance of under 0.2 electron followed the gradient poorly.", "At Sc1, Sc2 and Zr, a coarser mesh of k-points may change the gradient by up to a quarter, or by 0.04 × 10²¹ V/m² where it is small.", "Where the asymmetry is near 1, Vzz's sign and axis say little.", "The remaining notes are on the crystal's structure and ground state.", "DFT often gives a metal weak moments that the real one lacks, so this one's may not be real."]}, "run_times": {"this_property": ["r²SCAN single point with electric field gradients, 2 runs (6 atoms, spin-polarised): 35 s (1,350 k-points) and 63 s (3,000 k-points) on 16 vCPUs (AMD EPYC).", "r²SCAN single point (6 atoms, 672 k-points, spin-polarised): 96 s on 4 vCPUs (AMD EPYC).", "Together these used 33 vCPU-minutes."]}}